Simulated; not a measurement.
{"guest": "F", "face": "δ-Ni₂Si(100)", "about": "F on the face and between the atoms under it. That bears on whether it gathers at the face of a growing film of Ni2Si, or is buried in it. The face was cut from the crystal with a = 5.02, b = 3.71, c = 7.04 Å, with Ni outermost.", "coverage": "1 F atom in the cell, or 1.9 on each nm²", "method": "Plane-wave PAW DFT in VASP 6.6.1, with its usual datasets at 450 eV. rev-vdW-DF2 made the structures, from the proposals of the learned potential PET-MAD. RPBE, BEEF-vdW and r²SCAN+rVV10 are single points on those, with all lengths scaled to each one's own lattice. The face is an ideal one, in a small cell with no other defect, and energies are electronic unless they say otherwise. The slab is Ni40Si20, 11.9 Å thick with its lowest 24 atoms held, in a cell of 0.52 nm² by 25.6 Å. Its k-mesh is 3×3 for structures and 4×5 shifted for energies, which are extrapolated from a Gaussian smearing of 0.2 eV, and have a dipole correction. The slab's runs have no spin, and each state was tested for a magnet from one start in rev-vdW-DF2. As the clean slab relaxed, an atom moved by 0.44 Å from the ideal cut. Against rev-vdW-DF2's, lengths are +1.2% in RPBE, +0.7% in BEEF-vdW, -0.9% in r²SCAN+rVV10. A depth is measured from the surface that a ball of radius 4 Å traces as it rolls over the film's nuclei. An atom is on the face where that is negative, shallow down to 2.15 Å, and deep from there to 4.3 Å.", "search": "PET-MAD relaxed 224 starts of the atom, on the face and under it, and found 28 minima that leave the other atoms on their sites. DFT relaxed the lowest few of each zone, and also started in up to three shallow holes where PET-MAD has no minimum. A zone's state is the lowest that ended there. Any structure in which whole planes of the film had slid was set aside, even if lower, since these values are for the unfaulted film. PET-MAD then tried 96 bands between near minima, and 48 pushes of the atom. A top is the highest saddle that DFT converged on the lowest route that was found between two states, and was followed down on both sides. A route may begin at any site on the face whose depth is less than −0.8 Å, since moves along the face are taken to be easier. A lower state or route may exist, and a hop this near the face needn't have the bulk's barrier. Last, as a test, each buried state with a film atom over 0.6 Å off its clean site was shaken at random, by about 0.08 Å an atom, and relaxed again. One such shake can miss an unstable state.", "known_errors": ["Our check against measurements, mostly quoted ones, had only lone atoms in pure metals, with no halogen and only two on a lattice site. It added the interstitials' zero-point energies. For the deepest H's energy against the enthalpy of solution in the bulk, in 14 cases (H), rev-vdW-DF2 was off by a mean 0.11 eV (24% of their mean size), and by 21% in the changes between them, which met our mark. The first figure is 42% in RPBE, 52% in BEEF-vdW and 23% in r²SCAN+rVV10. For the face's state against the deepest, beside the enthalpy of segregation, in 15 cases (C, S, Si and H), rev-vdW-DF2 was off by a mean 0.29 eV (23% of their mean size), and by 56% in the changes between them, which missed our mark. The first figure is 25% in RPBE, 25% in BEEF-vdW and 30% in r²SCAN+rVV10. Those on a lattice site were off by 0.70 eV (50%) and 0.75 eV (79%), against measurements that we had marked beforehand as weak.", "For the barriers against measured ones, most of which are of diffusion in the bulk and were set beside the inner hop's, in 15 cases (C, H, N and O), rev-vdW-DF2 was off by a mean 0.24 eV (18% of their mean size), and by 34% in the changes between them, which missed our mark. The first figure is 17% in RPBE, 19% in BEEF-vdW and 19% in r²SCAN+rVV10.", "In random samples, the differences between a case's states and tops moved by a mean 0.01 eV (1% of their mean size) and at most 0.10 eV, in 174 cases, with two more k-points each way in rev-vdW-DF2. Lone atoms' formation energies then moved by a mean 0.01 eV (1% of their mean size) and at most 0.14 eV, in 171 cases. The Bader charges' grid wasn't tested.", "Our DFT code, a second code with its own datasets, differed on the energies between states and tops by a mean 0.02 eV (1% of their mean size) and at most 0.14 eV, in 122 cases, and in r²SCAN+rVV10 by a mean 0.02 eV (1% of their mean size) and at most 0.15 eV, in 122 cases. It didn't repeat the formation energies.", "On lattice sites, a larger slab moved those differences in rev-vdW-DF2 by a mean 0.11 eV (13% of their mean size) and at most 0.53 eV, in 18 cases, and the formation energies by a mean 0.09 eV (5% of their mean size) and at most 0.59 eV, in 20 cases.", "Between the atoms, a larger slab moved those differences in rev-vdW-DF2 by a mean 0.08 eV (4% of their mean size) and at most 0.37 eV, in 9 cases, and the formation energies by a mean 0.05 eV (4% of their mean size) and at most 0.20 eV, in 9 cases.", "With three times the starts, on the same potential, 1 of 119 states and 1 of 15 tops were new or over 0.05 eV lower."], "states": {"on the face": {"formation_energy_eV": {"from": "HF less ½ H2, in the gas", "rev-vdW-DF2": -0.85, "RPBE": -0.66, "BEEF-vdW": -0.85, "r²SCAN+rVV10": -0.94, "range": "0.28 eV, 34% of their mean size", "signs": "agree"}, "in_rev-vdW-DF2": {"depth_Å": -1.67, "height_over_the_clean_face's_outermost_atoms_Å": 1.15, "nearest_neighbours_Å": {"Si": [1.67]}, "bader_charge_e": -0.84, "largest_move_of_a_film_atom_Å": 0.17, "strain_energy_of_the_film_without_its_guests_on_the_structures_mesh_eV": 0.13, "wavenumbers_cm-1": "39 102 555", "it_and_its_neighbours_Å": "F 0.00 0.00 1.15; Si 0.32 0.17 -0.48"}}, "shallow": {"formation_energy_eV": {"from": "HF less ½ H2, in the gas", "rev-vdW-DF2": 2.45, "RPBE": 2.89, "BEEF-vdW": 2.54, "r²SCAN+rVV10": 2.57, "range": "0.44 eV, 17% of their mean size", "signs": "agree"}, "energy_over_that_on_the_face_eV": {"rev-vdW-DF2": 3.3, "RPBE": 3.55, "BEEF-vdW": 3.39, "r²SCAN+rVV10": 3.51, "range": "0.25 eV, 7% of their mean size", "signs": "agree"}, "in_rev-vdW-DF2": {"depth_Å": 1.53, "height_over_the_clean_face's_outermost_atoms_Å": -1.67, "nearest_neighbours_Å": {"Si": [1.84], "Ni": [2.12, 2.24, 2.27]}, "bader_charge_e": -0.86, "largest_move_of_a_film_atom_Å": 0.74, "strain_energy_of_the_film_without_its_guests_on_the_structures_mesh_eV": 0.95, "wavenumbers_cm-1": "200 236 339", "it_and_its_neighbours_Å": "F 0.00 0.00 -1.67; Si 0.38 0.22 0.11; Ni -1.84 -0.95 -1.22; Ni 0.76 -2.00 -2.35; Ni -1.24 1.77 -2.35"}}, "deep": {"formation_energy_eV": {"from": "HF less ½ H2, in the gas", "rev-vdW-DF2": 3.3, "RPBE": 3.69, "BEEF-vdW": 3.46, "r²SCAN+rVV10": 3.54, "range": "0.39 eV, 11% of their mean size", "signs": "agree"}, "energy_over_that_on_the_face_eV": {"rev-vdW-DF2": 4.15, "RPBE": 4.34, "BEEF-vdW": 4.31, "r²SCAN+rVV10": 4.49, "range": "0.34 eV, 8% of their mean size", "signs": "agree"}, "in_rev-vdW-DF2": {"depth_Å": 3.2, "height_over_the_clean_face's_outermost_atoms_Å": -3.9, "nearest_neighbours_Å": {"Si": [1.75], "Ni": [2.05, 2.15, 2.17]}, "bader_charge_e": -0.89, "largest_move_of_a_film_atom_Å": 0.89, "strain_energy_of_the_film_without_its_guests_on_the_structures_mesh_eV": 2.15, "wavenumbers_cm-1": "217 300 425", "it_and_its_neighbours_Å": "F 0.00 0.00 -3.90; Si 1.26 -0.25 -2.71; Ni -1.25 -1.56 -4.36; Ni -1.22 0.82 -2.34; Ni 0.53 1.85 -4.89"}}}, "barriers": {"rates": "By transition-state theory for one atom, at kT/h over the highest in free energy of the top and the two states, with no tunnelling or count of equivalent paths. Only that atom vibrates, harmonically and as in rev-vdW-DF2, with modes under 50 cm⁻¹ raised to that. At a top it has the two modes across its own motion.", "°C": [200, 300, 400], "from the face to the shallow state": {"route": "PET-MAD's route has 6 saddles, of which DFT tried the highest 4. DFT tried the tops of 3 routes.", "inward": {"barrier_eV": {"rev-vdW-DF2": 3.69, "RPBE": 3.84, "BEEF-vdW": 3.71, "r²SCAN+rVV10": 3.92, "range": "0.23 eV, 6% of their mean size"}, "rev-vdW-DF2_zero_point_change_to_the_top_eV": -0.01, "rev-vdW-DF2_prefactor_at_300_°C_per_s": "1.2e+12", "log10_rate_constant_per_s": {"rev-vdW-DF2": [-27.1, -20.2, -15.4], "RPBE": [-28.7, -21.5, -16.5], "BEEF-vdW": [-27.4, -20.5, -15.6], "r²SCAN+rVV10": [-29.6, -22.3, -17.2], "range": [2.5, 2.1, 1.8]}}, "outward": {"barrier_eV": {"rev-vdW-DF2": 0.39, "RPBE": 0.29, "BEEF-vdW": 0.33, "r²SCAN+rVV10": 0.41, "range": "0.12 eV, 34% of their mean size"}, "rev-vdW-DF2_zero_point_change_to_the_top_eV": -0.02, "rev-vdW-DF2_prefactor_at_300_°C_per_s": "6.1e+12", "log10_rate_constant_per_s": {"rev-vdW-DF2": [8.8, 9.5, 10.0], "RPBE": [9.9, 10.4, 10.8], "BEEF-vdW": [9.5, 10.1, 10.5], "r²SCAN+rVV10": [8.6, 9.3, 9.9], "range": [1.3, 1.1, 0.9]}}, "top_in_rev-vdW-DF2": {"depth_Å": 1.57, "height_over_the_clean_face's_outermost_atoms_Å": -1.72, "nearest_neighbours_Å": {"Si": [1.85, 2.29], "Ni": [2.2, 2.2]}, "bader_charge_e": -0.88, "largest_move_of_a_film_atom_Å": 1.04, "strain_energy_of_the_film_without_its_guests_on_the_structures_mesh_eV": 1.79, "wavenumbers_cm-1": "188 302", "it_and_its_neighbours_Å": "F 0.00 0.00 -1.72; Si 0.31 0.16 0.10; Ni 1.07 -1.81 -2.36; Ni -0.89 1.91 -2.36; Si -1.09 -0.57 -3.66"}, "minima_on_its_two_sides_in_rev-vdW-DF2": {"outer": {"is": "with one of the film's atoms moved by over 1.5 Å", "depth_Å": 1.73, "eV_against_the_top_on_the_structures_mesh": -0.3}, "inner": {"is": "shallow", "depth_Å": 1.53, "eV_against_the_top_on_the_structures_mesh": -0.38}}}, "from the shallow state to the deep state": "Unknown, which doesn't show that it's high. The path has a hump, at which no saddle was found."}, "doubts": ["Some of these results are doubtful; see the notes after them."], "notes_on_the_results": {"doubts": ["The clean slab may be a magnet, as its test with spin gave no usable energy.", "The deep state isn't the lowest that was found. A structure with one of the film's atoms moved by over 1.5 Å lies 0.45 eV lower, in rev-vdW-DF2 on the structures' mesh, and such structures weren't sought for themselves.", "The top before the shallow state is mainly a motion of other atoms than the one that goes in, so its prefactors are rough."]}, "run_times": ["rev-vdW-DF2 single points on a crystal at several volumes in VASP (12 atoms): 1,033 s on 16 vCPUs (AMD EPYC).", "RPBE single points on a crystal at several volumes in VASP (12 atoms): 621 s on 16 vCPUs (AMD EPYC).", "BEEF-vdW single points on a crystal at several volumes in VASP (12 atoms): 1,097 s on 16 vCPUs (AMD EPYC).", "r²SCAN+rVV10 single points on a crystal at several volumes in VASP (12 atoms): 1,146 s on 16 vCPUs (AMD EPYC).", "a search with the learned potential PET-MAD, 5 runs (60 to 61 atoms): 32 to 5,436 s each on 16 vCPUs (AMD EPYC, Intel Xeon).", "rev-vdW-DF2 relaxation of a slab in VASP, with the learned potential PET-MAD choosing the steps, 21 runs (60 to 61 atoms): 499 to 2,851 s each on 16 vCPUs (AMD EPYC, Intel Xeon).", "rev-vdW-DF2 single point on a slab in VASP, with Bader's charges by critic2, 7 runs (60 to 61 atoms): 460 to 724 s each on 16 vCPUs (AMD EPYC).", "RPBE, BEEF-vdW and r²SCAN+rVV10 single points on a slab in VASP, 5 runs (60 to 61 atoms): 2,616 to 3,980 s each on 16 vCPUs (AMD EPYC, Intel Xeon).", "rev-vdW-DF2 test for spin in VASP (60 atoms): 5,848 s on 16 vCPUs (AMD EPYC).", "rev-vdW-DF2 test for spin, force constants of a guest, and single point without it in VASP, 6 runs (61 atoms): 5,703 to 10,520 s each on 16 vCPUs (AMD EPYC, Intel Xeon).", "rev-vdW-DF2 search for a saddle in VASP, with the learned potential PET-MAD choosing the steps, 11 runs (61 atoms): 995 to 3,903 s each on 16 vCPUs (AMD EPYC, Intel Xeon).", "rev-vdW-DF2 band between two minima in VASP, with the learned potential PET-MAD choosing the steps, 3 runs (61 atoms): 5,652 to 10,729 s each on 32 vCPUs (AMD EPYC).", "rev-vdW-DF2 relaxation of a molecule, and its single points in four functionals, in VASP, 2 runs (2 atoms): 132 to 278 s each on 16 vCPUs (AMD EPYC, Intel Xeon)."]}